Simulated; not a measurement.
{"formula": "Ga3AlN4", "space_group": "Cm", "property": "point defect", "of": {"defect": "N on Ga's site", "site": ["Ga", "2a", 0, 0, 0]}, "method": {"name": "r²SCAN supercell at one k-point, searched from several starting structures in PBEsol, corrected for its size, and set against HSE06's band edges", "program": "VASP 6.6.1, with our DFT code for the band edges and the permittivity, and pydefect 0.10.1 for the correction", "known_error": "This sort of defect wasn't checked systematically, but donors' levels deeper than 0.1 eV were 0.4 eV from measured ones on average, and anion vacancies' 0.6 eV; formation energies were 0.5 eV off for Schottky and Frenkel pairs, nearly all in halides, and a like calculation of neutral oxygen vacancies was 0.8 eV off."}, "notes": ["N₂ is taken as no richer than at 1000 K and 1 bar, and all else is at 0 K.", "The remaining notes are on the crystal's structure and ground state.", "The gap in r²SCAN is typically 20 to 30% too narrow, by our tests."], "caution": "Some of these results are doubtful; see the notes after them.", "values": {"host_band_gap_eV": 3.73, "stable_charges": [2, 1, 0, -1], "transition_levels": [{"charges": "+2/+1", "above_valence_band_eV": 0.61, "below_conduction_band_eV": 3.12}, {"charges": "+1/0", "above_valence_band_eV": 1.93, "below_conduction_band_eV": 1.8}, {"charges": "0/-1", "above_valence_band_eV": 2.5, "below_conduction_band_eV": 1.23}], "formation_energy_with_fermi_level_at_valence_band_top_eV": {"+2": 6.28, "+1": 6.89, "0": 8.82, "-1": 11.31, "-2": 15.18}, "formation_energy_with_fermi_level_in_mid_gap_eV": 8.75, "growth_for_these_energies": {"favours_the_defect": "most", "chemical_potentials_from_elements_at_0_K_eV": {"N": -1.03, "Ga": -0.28}, "in_equilibrium_with": ["N₂ gas at 1000 K and 1 bar", "solid AlN from the Materials Project"]}, "opposite_growth": {"chemical_potentials_from_elements_at_0_K_eV": {"N": -1.31, "Ga": 0.0}, "in_equilibrium_with": ["elemental Ga", "solid AlN from the Materials Project"], "adds_to_formation_energy_eV": 0.55}, "unpaired_electrons": {"+2": 0, "+1": 1, "0": 0, "-1": 1}, "capture_of_a_carrier": {"charge_before": 0, "captures": "hole", "zero_phonon_line_eV": 1.93, "relaxation_energy_eV": 0.68, "mean_phonon_energy_meV": 57, "huang_rhys_factor": 11.8, "classical_barrier_to_nonradiative_capture_eV": 0.57, "emission_peak_if_radiative_eV": 1.25, "emission_width_at_300_K_eV": 0.52}}, "structure": {"cell": {"a": 11.647, "b": 3.164, "c": 5.477, "beta": 118.05}, "sites": [["Ga", "2a", 0, 0, 0], ["Ga", "2a", 0.2487, 0, 0.5817], ["Ga", "2a", 0.498, 0, 0.4964], ["Al", "2a", 0.7482, 0, 0.0808], ["N", "2a", 0.1908, 0, 0.1837], ["N", "2a", 0.4379, 0, 0.7712], ["N", "2a", 0.6879, 0, 0.6937], ["N", "2a", 0.9332, 0, 0.2651]], "relaxed_in": "r²SCAN", "starting_structure": "an ordered model of a disordered alloy, made by putting other elements into a structure from the Materials Project or the Crystallography Open Database and relaxing it with the learned potential PET-OMat"}, "ground_state": {"method": "r²SCAN", "program": "our DFT code", "energy_above_hull_meV_per_atom": 4, "magnetic_order": "none"}, "notes_on_the_results": {"notes": ["Charges from +2 to −2 were calculated, in a supercell of 72 atoms whose images lie 9.5 Å apart. There, at one mean-value k-point, away from Γ, VASP relaxed 19 defect structures with PBEsol, and then, with r²SCAN, the best at each charge that the defect held. A relaxation stops, often at its first step in the second functional, once it is predicted to gain under 4 meV more in the first or 8 meV in the second, and that gain is counted. One that runs out of steps may have up to 50 meV left. The size correction (after Kumagai and Oba) uses a static permittivity of 9.0 to 10.1 by axis. Of three sites it is on the one that is lowest at a charge of +2, by 0.01 and 0.28 eV in PBEsol. Its other charges were started only there, and on another site its levels may differ.", "Aligned by the mean electrostatic potential, HSE06's valence-band top lies 0.59 eV below r²SCAN's, and its conduction-band bottom 0.26 eV above r²SCAN's, whose gap is 2.89 eV with the supercell's settings. Unless it is said below, a deep level stays put while those edges move, so its depth changes by that edge's shift.", "At a charge of +2, it has 4 N at 1.53 to 1.64 Å, where Ga had 4 N at 1.93 to 1.96 Å. At a charge of +1, with one unpaired electron and 72% of the atoms' spin on two N, it has 3 N at 1.48 Å, where Ga had 4 N at 1.93 to 1.96 Å, and lies 0.3 Å off the site. At a charge of 0, it has 3 N at 1.54 Å, where Ga had 4 N at 1.93 to 1.96 Å, and lies 0.3 Å off the site. At a charge of −1, with one unpaired electron and 68% of the atoms' spin on one N, it has 2 N at 1.49 Å, where Ga had 4 N at 1.93 to 1.96 Å, and lies 0.5 Å off the site.", "These energies put the crystal 4 meV per atom above its competing phases of other formulas, which is within the functional's error, so it is taken as level with them, which narrows the chemical potentials' range or fixes them.", "At a charge of 0 the defect can capture a hole from the valence-band top, which frees 1.93 eV. The atoms then move, by 2.2 amu^½ Å in mass-weighted distance, and give 0.68 eV to phonons, so the emission peaks at 1.25 eV. Of that relaxation, 0.18 eV is the correction for the cell's size, mostly for the ions' polarisation beyond it. The motion and its forces are only those within the cell. By the forces that set off that motion, the phonons' mean energy is 57 meV, and so the Huang–Rhys factor is 12. That makes the band 0.46 eV wide at half its height in the cold, and 0.52 eV at 300 K. The two states' parabolas cross 0.57 eV up, which is the classical barrier to capture without light. Any error in HSE06's gap passes into these energies. Stiff modes rule the phonons' mean energy, so the Huang–Rhys factor is a lower bound. In our tests in GaN, this method's emission peaks were 0.15 to 0.9 eV too low.", "Only the nearest neighbours are listed, so longer bonds may be left out. HSE06 often makes so wide a gap too narrow, by a few tenths of an eV or, in the widest, by over 2 eV, so levels may lie further from one edge or both than is given, and one just inside the true gap may be missed. The edges' error also passes into the formation energies of charged states, and of those with a shallow or localised carrier.", "Another form of this crystal is 1 meV per atom lower, so this one may be unstable to a distortion that this supercell can't hold."]}, "run_times": {"this_property": ["Our DFT code, r²SCAN single point (8 atoms, 120 k-points): 7 s on 4 vCPUs (AMD EPYC).", "Our DFT code, HSE06 single point (8 atoms, 135 k-points): 28 s on 16 vCPUs (AMD EPYC).", "Our DFT code, r²SCAN single point with band energies (8 atoms, 243 k-points, bands at 4 k-points): 7 s on 4 vCPUs (AMD EPYC).", "Our DFT code, r²SCAN DFPT Γ-point phonons, permittivity and Born charges with their ground state (8 atoms, 200 k-points, further k-points of its own for the field's response): 19 s on 16 vCPUs (AMD EPYC).", "pydefect, finite-size charge corrections, 20 runs: 2 to 3 s each on 4 vCPUs (Intel Xeon), summing to 47 s.", "Its runs, timed or not, include those on the perfect crystal, and any on an element, but not those behind its hull of competing phases."]}}